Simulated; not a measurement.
{"formula": "Ca3Zr2SnN6", "space_group": "C2/m", "property": "Mössbauer parameters", "of": {"nucleus": "119Sn"}, "method": {"name": "r²SCAN", "program": "dft", "known_error": "In our tests its isomer shifts missed 27 measured ones by 0.12 mm/s on average, and its splittings were typically a quarter off, and too large for tin(II)."}, "notes": ["The parameters are for atoms at rest. Velocities are for the γ ray of 23.87 keV. The splitting has the sign of eQVzz, for the excited level's tabulated quadrupole moment Q of −132 mb (Stone, IAEA, INDC(NDS)-0833, 2021).", "The isomer shift is against CaSnO₃ or SnO₂, from the density at the nucleus by a straight line that is fitted to the measured shifts of 27 sites. How well it ranks similar crystals hasn't been tested.", "Spin–orbit coupling is left out, which can move the gradients at and beside Sn. In our tests it moved some heavy elements' by next to nothing, and Bi's in Bi₂Se₃ by over half.", "The remaining notes are on the crystal's structure and ground state.", "The gap in r²SCAN is typically 20 to 30% too narrow, by our tests."], "values": {"sites": {"Sn": {"isomer_shift_mm_per_s": 0.68, "quadrupole_splitting_mm_per_s": 0.06, "Vzz_1e21_V_per_m2": -0.72, "asymmetry": 0.31, "Vzz_axis": "at 55° to its shortest bond (to N)"}}}, "structure": {"cell": {"a": 5.729, "b": 9.921, "c": 5.914, "beta": 108.83}, "sites": [["Ca", "2a", 0, 0, 0], ["Ca", "4g", 0, 0.3338, 0], ["Zr", "4h", 0, 0.1669, 0.5], ["Sn", "2d", 0, 0.5, 0.5], ["N", "4i", 0.235, 0, 0.7184], ["N", "8j", 0.2413, 0.3311, 0.7174]], "relaxed_in": "r²SCAN", "starting_structure": "a calculated one from the Alexandria database"}, "ground_state": {"method": "r²SCAN", "program": "dft", "energy_above_hull_meV_per_atom": 48, "magnetic_order": "none"}, "notes_on_the_results": {"notes": ["By Löwdin's projections, Sn's valence shell holds 0.94 s and 1.78 p electrons, of which the p orbital along the axis of Vzz holds 0.61 electrons, and the two across it 0.58 each on average. These counts move charge from anions to cations, so they compare only between sites with like neighbours, and to about 0.03 electron. In our tests an imbalance of under 0.2 electron followed the gradient poorly. In a few test crystals an s electron was worth about +3.6 mm/s of shift, and a p electron −0.4."]}, "run_times": {"this_property": ["r²SCAN single point with electric field gradients (12 atoms, 252 k-points): 14 s on 4 vCPUs (AMD EPYC).", "r²SCAN single point (12 atoms, 252 k-points): 20 s on 4 vCPUs (AMD EPYC).", "Together these used 2.3 vCPU-minutes."]}}